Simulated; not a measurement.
{"guest": "Cu", "face": "TiN(100)", "about": "Cu in place of N, from the face inwards. That bears on whether it gathers at the face of a growing film of TiN, or is buried in it.", "method": "Plane-wave PAW DFT in VASP 6.6.1, with its usual datasets at 450 eV. rev-vdW-DF2 made the structures, from the proposals of the learned potential PET-MAD. RPBE, BEEF-vdW and r²SCAN+rVV10 are single points on those, with all lengths scaled to each one's own lattice. The face is an ideal one, in a small cell with no other defect, and energies are electronic unless they say otherwise. The slab is Ti48N48, 10.6 Å thick with its lowest 32 atoms held, in a cell of 0.72 nm² by 24.1 Å. Its k-mesh is 3×3 for structures and 4×4 shifted for energies, which are extrapolated from a Gaussian smearing of 0.2 eV, and have a dipole correction. The slab's runs have no spin, and each state was tested for a magnet from one start in rev-vdW-DF2. Against rev-vdW-DF2's, lengths are +1.1% in RPBE, +0.6% in BEEF-vdW, +0.0% in r²SCAN+rVV10. The guest is counted from solid Cu, and the atom that it replaces from NH3 less 3/2 H2, in the gas, which needn't be in equilibrium with this compound.", "search": "One N atom was replaced in each of 3 of its planes. At each site, PET-MAD relaxed 32 starts up to 1.5 Å off the site, and DFT the lowest one or two that stayed within 2.4 Å of it and left the other atoms on theirs. Any structure in which whole planes of the film had slid was set aside, even if lower, since these values are for the unfaulted film. The guest may be lower between the atoms, on top of the face, or where a neighbour has filled the site, none of which is sought here, and nor is any barrier.", "known_errors": ["Our check against measurements, mostly quoted ones, had only lone atoms in pure metals, with no halogen and only two on a lattice site. It added the interstitials' zero-point energies. For the deepest H's energy against the enthalpy of solution in the bulk, in 14 cases (H), rev-vdW-DF2 was off by a mean 0.11 eV (24% of their mean size), and by 21% in the changes between them, which met our mark. The first figure is 42% in RPBE, 52% in BEEF-vdW and 23% in r²SCAN+rVV10. For the face's state against the deepest, beside the enthalpy of segregation, in 15 cases (C, S, Si and H), rev-vdW-DF2 was off by a mean 0.29 eV (23% of their mean size), and by 56% in the changes between them, which missed our mark. The first figure is 25% in RPBE, 25% in BEEF-vdW and 30% in r²SCAN+rVV10. Those on a lattice site were off by 0.70 eV (50%) and 0.75 eV (79%), against measurements that we had marked beforehand as weak.", "In random samples, the differences between a case's states and tops moved by a mean 0.01 eV (1% of their mean size) and at most 0.10 eV, in 174 cases, with two more k-points each way in rev-vdW-DF2. Lone atoms' formation energies then moved by a mean 0.01 eV (1% of their mean size) and at most 0.14 eV, in 171 cases. The Bader charges' grid wasn't tested.", "Our DFT code, a second code with its own datasets, differed on the energies between states and tops by a mean 0.02 eV (1% of their mean size) and at most 0.14 eV, in 122 cases, and in r²SCAN+rVV10 by a mean 0.02 eV (1% of their mean size) and at most 0.15 eV, in 122 cases. It didn't repeat the formation energies.", "On lattice sites, a larger slab moved those differences in rev-vdW-DF2 by a mean 0.11 eV (13% of their mean size) and at most 0.53 eV, in 18 cases, and the formation energies by a mean 0.09 eV (5% of their mean size) and at most 0.59 eV, in 20 cases.", "Between the atoms, a larger slab moved those differences in rev-vdW-DF2 by a mean 0.08 eV (4% of their mean size) and at most 0.37 eV, in 9 cases, and the formation energies by a mean 0.05 eV (4% of their mean size) and at most 0.20 eV, in 9 cases.", "With three times the starts, on the same potential, 1 of 119 states and 1 of 15 tops were new or over 0.05 eV lower."], "sites": [{"site_under_the_outermost_atoms_Å": 0.0, "the_guest_lies": "beside or over the vacancy, rather than in it", "formation_energy_eV": {"rev-vdW-DF2": 2.71, "RPBE": 2.05, "BEEF-vdW": 2.34, "r²SCAN+rVV10": 3.13, "range": "1.08 eV, 42% of their mean size", "signs": "agree"}, "energy_over_that_at_4.3_Å_eV": {"rev-vdW-DF2": -2.79, "RPBE": -2.8, "BEEF-vdW": -2.92, "r²SCAN+rVV10": -2.67, "range": "0.25 eV, 9% of their mean size", "signs": "agree"}, "in_rev-vdW-DF2": {"move_off_the_site_Å": 1.29, "height_over_the_clean_face's_outermost_atoms_Å": 1.29, "nearest_neighbours_Å": {"Ti": [2.65, 2.65, 2.65, 2.65]}, "bader_charge_e": -0.7, "largest_move_of_a_film_atom_Å": 0.14, "it_and_its_neighbours_Å": "Cu 0.00 0.00 1.29; Ti 0.00 2.24 -0.13; Ti -2.24 0.00 -0.13; Ti 2.24 0.00 -0.13; Ti 0.00 -2.25 -0.13"}}, {"site_under_the_outermost_atoms_Å": 2.1, "the_guest_lies": "in the site", "formation_energy_eV": {"rev-vdW-DF2": 5.56, "RPBE": 4.94, "BEEF-vdW": 5.35, "r²SCAN+rVV10": 5.77, "range": "0.83 eV, 15% of their mean size", "signs": "agree"}, "energy_over_that_at_4.3_Å_eV": {"signs": "too near zero to tell"}, "in_rev-vdW-DF2": {"move_off_the_site_Å": 0.19, "height_over_the_clean_face's_outermost_atoms_Å": -1.95, "nearest_neighbours_Å": {"Ti": [2.25, 2.27, 2.27, 2.27, 2.27, 2.43]}, "bader_charge_e": -1.03, "largest_move_of_a_film_atom_Å": 0.46, "it_and_its_neighbours_Å": "Cu 0.00 0.00 -1.95; Ti 0.00 0.00 0.29; Ti 0.00 -2.26 -2.18; Ti -2.26 0.00 -2.18; Ti 2.26 0.00 -2.18; Ti 0.00 2.26 -2.18; Ti 0.00 0.00 -4.38"}}, {"site_under_the_outermost_atoms_Å": 4.3, "the_guest_lies": "in the site", "formation_energy_eV": {"rev-vdW-DF2": 5.5, "RPBE": 4.84, "BEEF-vdW": 5.27, "r²SCAN+rVV10": 5.8, "range": "0.96 eV, 18% of their mean size", "signs": "agree"}, "in_rev-vdW-DF2": {"move_off_the_site_Å": 0.08, "height_over_the_clean_face's_outermost_atoms_Å": -4.22, "nearest_neighbours_Å": {"Ti": [2.28, 2.28, 2.28, 2.28, 2.29, 2.31]}, "bader_charge_e": -0.97, "largest_move_of_a_film_atom_Å": 0.29, "it_and_its_neighbours_Å": "Cu 0.00 0.00 -4.22; Ti 0.00 -2.28 -4.20; Ti -2.28 0.00 -4.20; Ti 0.00 2.28 -4.20; Ti 2.28 0.00 -4.20; Ti 0.00 0.00 -6.52; Ti 0.00 0.00 -1.92"}}], "doubts": ["Some of these results are doubtful; see the notes after them."], "notes_on_the_results": {"doubts": ["The state at 4.3 Å may be a magnet, as its test with spin gave no usable energy."]}, "run_times": ["rev-vdW-DF2 single points on a crystal at several volumes in VASP, 2 runs (1 to 2 atoms): 406 to 486 s each on 16 vCPUs (AMD EPYC).", "RPBE single points on a crystal at several volumes in VASP, 2 runs (1 to 2 atoms): 24 to 38 s each on 16 vCPUs (AMD EPYC).", "BEEF-vdW single points on a crystal at several volumes in VASP, 2 runs (1 to 2 atoms): 333 to 399 s each on 16 vCPUs (AMD EPYC).", "r²SCAN+rVV10 single points on a crystal at several volumes in VASP, 2 runs (1 to 2 atoms): 81 to 128 s each on 16 vCPUs (AMD EPYC).", "a search with the learned potential PET-MAD, 4 runs (96 atoms): 50 to 85 s each on 16 vCPUs (AMD EPYC).", "rev-vdW-DF2 relaxation of a slab in VASP, with the learned potential PET-MAD choosing the steps, 5 runs (96 atoms): 2,217 to 5,181 s each on 16 vCPUs (AMD EPYC, Intel Xeon).", "rev-vdW-DF2 single point on a slab in VASP, with Bader's charges by critic2, 4 runs (96 atoms): 1,274 to 6,029 s each on 16 vCPUs (AMD EPYC, Intel Xeon).", "RPBE, BEEF-vdW and r²SCAN+rVV10 single points on a slab in VASP, 4 runs (96 atoms): 6,830 to 14,062 s each on 16 vCPUs (AMD EPYC).", "rev-vdW-DF2 test for spin in VASP, 4 runs (96 atoms): 16,120 to 30,370 s each on 16 vCPUs (AMD EPYC, Intel Xeon).", "rev-vdW-DF2 relaxation of a molecule, and its single points in four functionals, in VASP, 2 runs (2 to 4 atoms): 132 to 197 s each on 16 vCPUs (AMD EPYC, Intel Xeon)."]}